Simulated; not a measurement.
{"property": "XPS core-level shifts at a defect", "host": "monoclinic ZrO₂", "formula": "ZrO2", "space_group": "P2_1/c", "defect": "Si on a site of Zr", "symbol": "Si_Zr(0)", "charge": 0, "series": ["Core-level shifts of the host's atoms around a guest on a site of Zr in monoclinic ZrO₂"], "method": "Every value is calculated by DFT, and not measured, in the plane-wave PAW program VASP 6.6.1. The cell has 144 sites, on a lattice from r²SCAN in our DFT code, with one mean-value k-point, a cutoff of 410 eV and the PAW files O, Si_GW and Zr_sv. The start is the lowest state of this charge in an earlier search of many sites, shapes and spins, in r²SCAN and HSE06. Its relaxation is in the meta-GGA r²SCAN, as a closed shell. That state's bonds, charges and core levels are used to choose at most three atoms, within 5.5 Å of the defect. On that structure, r²SCAN, the screened hybrid HSE06 and the GGA PBEsol give each one's binding energy as the difference of two total energies (ΔSCF), without and with a whole core hole. Its electron leaves the cell, the valence electrons relax, and the atoms and the other core electrons are held. The hole has no spin, and there is no spin–orbit coupling. Such an energy holds a constant of the PAW file, so only its shift is given, from a reference in the same supercell. Our own code aligns each cell with the perfect one by its far atoms' core levels, and takes out the potential of a charged defect's images, as Kumagai and Oba's point charges (Phys. Rev. B 89, 195205) in the crystal's calculated static permittivity. Bader charges are from critic2, with the smooth valence density summed in the whole density's basins, so they can differ from all-electron ones. The warm-ups start from neutral atoms' density, which in a charged cell draws a harmless warning from VASP's mixer (BRMIX).", "definitions": "A positive shift is to a higher binding energy. It's that between two peaks of one sample, with one Fermi level, in the limit of few defects. A defect that moves the Fermi level also moves all the peaks together, which isn't counted. A charged defect's own potential is counted, with no screening by free carriers or by a nearby defect of the other sign. The initial-state part is from the Kohn–Sham core level in the ground state, and the screening part is the rest, which is negative where the electrons screen the hole better than at the reference. The final state is the one that an SCF with a closed shell reached, and there are no satellites, widths or intensities. Few atoms lie beside a dilute defect, so a shift doesn't show that its peak could be seen. A small v is a vacancy.", "lab_check": "This method missed its lab check, whose mark was a mean miss of 25%. On 36 shifts of a host's atom with one or two known bonds changed, r²SCAN's mean miss was 0.63 eV, or 56% of the measured shifts' mean size (59% in HSE06 and 52% in PBEsol). Of the 34 that were measured at 0.3 eV or more, it gave 33 the right sign and 1 almost no shift, but it gave the smaller shift of Si–H in silicon the wrong sign. All are lines of O, C, Si, Ge or As, so no metal's line was checked, and none was measured at a lone defect in a bulk crystal. They are of the same bond at a surface, at an interface or in a film, where its strain, screening and charge differ. Our shift was too large in 13 of the 14 where our defect was charged (mostly O–H), and too small in 15 of the 22 where it was neutral. On 6 shifts between two forms of a guest, mostly in heavily doped or implanted samples, r²SCAN's mean miss was 2.55 eV (89%), with every sign right. Most of that miss is from two shifts in SiO₂ between forms of opposite charge, which it made about 2.5 times too large.", "known_error": "In our tests in r²SCAN, a cell about twice as large moved 35 shifts at 16 charged defects by a mean 0.02 eV (1.5% of their mean size) and at most 0.08, and 12 shifts at 6 neutral ones by a mean 0.04 eV (6%) and at most 0.15, at a deep defect in silicon. A cutoff of 600 eV with harder PAW files for the light elements moved 20 shifts by a mean 0.01 eV (0.7%). Like atoms' core levels in the perfect cells differ by up to 0.04 eV, and mostly by under 0.01, so a shift of under 0.1 eV means little. Searching 61 defects again, with three times the random moves, found a lower state at 7 of their 183 stable charges (4%).", "notes": ["Si's own line isn't given, as this defect is the reference for Si's other forms in this crystal."], "lines": [{"line": "O 1s", "atom": "O2", "which": "the O whose bonds the defect changes most, or one of several such, which is on or near a site of its own, 1.6 Å from the nearest part of the defect", "neighbours_in_r²SCAN": "1 Si at 1.64 Å and 2 Zr at 2.18 to 2.23 Å", "Bader_charge_in_r²SCAN_e": -1.5, "against": "the line of O on the same kind of site in the perfect crystal", "shift_eV": {"r²SCAN": 1.06, "HSE06": 1.07, "PBEsol": 0.98}, "shift_from_the_mean_line_of_all_its_sites_eV": {"r²SCAN": 0.84, "HSE06": 0.82, "PBEsol": 0.75}, "agreement_between_methods": "The three methods agree on the sign. They span 0.09 eV, or 9% of their mean size.", "parts_in_r²SCAN_eV": {"initial_state": 0.49, "screening": 0.57}, "alignment_and_images_included_in_r²SCAN_eV": -0.06, "reference_sites_in_r²SCAN": [{"share": 0.5, "neighbours": "4 Zr at 2.15 to 2.27 Å", "Bader_charge_e": -1.36, "shift_from_the_mean_eV": 0.22}, {"is_this_atom's": true, "share": 0.5, "neighbours": "3 Zr at 2.05 to 2.16 Å", "Bader_charge_e": -1.3, "shift_from_the_mean_eV": -0.22}]}, {"line": "O 1s", "atom": "O9", "which": "of the O at and around the defect, the one with the largest initial-state shift, which is on or near a site of its own, 3.0 Å from the nearest part of the defect", "neighbours_in_r²SCAN": "3 Zr at 2.09 to 2.15 Å", "Bader_charge_in_r²SCAN_e": -1.3, "against": "the line of O on the same kind of site in the perfect crystal", "shift_eV": {"r²SCAN": -0.72, "HSE06": -0.78, "PBEsol": -0.69}, "shift_from_the_mean_line_of_all_its_sites_eV": {"r²SCAN": -0.5, "HSE06": -0.53, "PBEsol": -0.47}, "agreement_between_methods": "The three methods agree on the sign. They span 0.09 eV, or 12% of their mean size.", "parts_in_r²SCAN_eV": {"initial_state": -0.62, "screening": -0.1}, "alignment_and_images_included_in_r²SCAN_eV": -0.06, "reference_sites_in_r²SCAN": [{"is_this_atom's": true, "share": 0.5, "neighbours": "4 Zr at 2.15 to 2.27 Å", "Bader_charge_e": -1.36, "shift_from_the_mean_eV": 0.22}, {"share": 0.5, "neighbours": "3 Zr at 2.05 to 2.16 Å", "Bader_charge_e": -1.3, "shift_from_the_mean_eV": -0.22}]}, {"line": "Zr 3d", "atom": "Zr17", "which": "of the Zr at and around the defect, the one with the largest initial-state shift, which is on or near a site of its own, 3.9 Å from the nearest part of the defect", "neighbours_in_r²SCAN": "7 O at 2.02 to 2.28 Å", "Bader_charge_in_r²SCAN_e": 2.67, "against": "the line of Zr in the perfect crystal", "shift_eV": {"r²SCAN": 0.37, "HSE06": 0.41, "PBEsol": 0.35}, "agreement_between_methods": "The three methods agree on the sign. They span 0.06 eV, or 16% of their mean size.", "parts_in_r²SCAN_eV": {"initial_state": 0.4, "screening": -0.03}, "alignment_and_images_included_in_r²SCAN_eV": -0.06, "reference_sites_in_r²SCAN": [{"neighbours": "7 O at 2.05 to 2.27 Å", "Bader_charge_e": 2.66}]}], "structure_in_r²SCAN": {"shape": "One Si lies 0.75 Å from a 7-fold site of Zr, with 4 O at 1.64 to 1.71 Å.", "largest_force_eV_per_Å": 0.03, "triplet_above_the_closed_shell_at_this_structure_and_k_point_eV": 4.27, "nearest_and_most_shifted_atoms": {"columns": "atom, x, y and z (Å from the defect's middle), Bader charge (e), and initial-state shift (eV; O 1s and Zr 3d) from its own site in the perfect crystal, or for one of the defect's own atoms from its reference", "rows": ["Si1 0.000 0.000 0.000 +3.15 –", "O2 -0.633 -1.059 1.076 -1.50 +0.49", "O3 -0.999 1.330 0.067 -1.49 +0.43", "O4 -0.511 -0.472 -1.515 -1.47 +0.57", "O5 1.589 -0.521 -0.362 -1.51 +0.43", "O6 1.671 2.098 -0.888 -1.30 -0.44", "Zr7 -2.079 0.859 -1.880 +2.64 +0.02", "O8 1.729 -0.800 2.266 -1.29 -0.59", "O9 1.208 1.939 1.916 -1.30 -0.62", "Zr10 0.892 -1.841 -2.269 +2.66 +0.13", "O11 -3.114 -0.722 -0.571 -1.36 +0.05", "Zr12 -2.457 -2.231 0.819 +2.66 +0.17", "O13 -0.801 2.299 -2.539 -1.31 +0.08", "Zr14 2.652 -2.143 0.892 +2.67 +0.15", "Zr15 0.083 -1.747 3.075 +2.66 -0.09", "O16 1.605 -3.180 -0.809 -1.36 +0.14", "Zr17 -2.368 2.982 0.851 +2.67 +0.40"]}, "primitive_cell_Å": ["5.1534 0.0000 -0.0098", "0.0000 5.2249 0.0000", "-0.8617 0.0000 5.2606"], "supercell_matrix": [[-1, -2, -1], [1, -2, 1], [-2, 1, 1]], "nearest_image_Å": 12.5}, "run_times": ["r²SCAN relaxation in VASP, with core levels and a triplet's single point (144 atoms): 1,178 s on 16 vCPUs (Intel Xeon).", "r²SCAN relaxation of the perfect cell in VASP, with core levels and Bader charges (144 atoms): 405 s on 16 vCPUs (AMD EPYC).", "r²SCAN single point in VASP, and its Bader charges in critic2, 2 runs (144 atoms): 306 to 312 s each on 16 vCPUs (AMD EPYC).", "r²SCAN single points without a core hole and with each, in VASP, from a semilocal warm-up, 3 runs (144 atoms): 577 to 764 s each on 16 vCPUs (AMD EPYC, Intel Xeon).", "HSE06 single point without a core hole, in VASP, from a semilocal warm-up, 2 runs (144 atoms): 1,082 to 1,351 s each on 16 vCPUs (AMD EPYC, Intel Xeon).", "HSE06 single point with a core hole, in VASP, from a semilocal warm-up, 6 runs (144 atoms): 1,145 to 1,457 s each on 16 vCPUs (AMD EPYC, Intel Xeon).", "PBEsol single points without a core hole and with each, in VASP, from a semilocal warm-up, 3 runs (144 atoms): 239 to 523 s each on 16 vCPUs (AMD EPYC, Intel Xeon).", "PBEsol single point without a core hole, in VASP, from a semilocal warm-up (144 atoms): 140 s on 16 vCPUs (AMD EPYC)."]}